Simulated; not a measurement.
{"formula": "Sr2P2TeO9", "space_group": "P-1", "property": "relaxed structure and formation energy", "method": {"name": "r²SCAN", "program": "dft", "known_error": "On oxides and halides in our tests, it missed measured formation enthalpies by 0.07 eV per atom and volumes by 1% on average. Its competing phases and elements may have used any of our builds. Put on one zero, their energies agreed within 0.13 meV per atom in nine of ten, but about one magnetic run in fifty ended in another state."}, "notes": ["A learned potential took the relaxation's first steps, and DFT finished it. No distortion of lower symmetry was looked for, except any that an order of spins or orbitals brings, so the crystal may be unstable against one.", "The values with spin–orbit coupling rest on a further run, with no atom moved. All the others leave it out.", "The hull is built from a list of measured and predicted phases of these elements, in the same method. Most of those were relaxed by a learned potential and then loosely by DFT, which in a few left the potential's cell as it was.", "A label such as Sr1 counts that element's sites, in the structure's order.", "Our list of phases has no other structure of this formula, so none was compared.", "The gap in r²SCAN is typically 20 to 30% too narrow, by our tests."], "structure": {"cell": {"a": 6.703, "b": 7.269, "c": 8.617, "alpha": 77.71, "beta": 78.83, "gamma": 72.8}, "sites": [["Sr", "2i", 0.1, 0.3766, 0.2433], ["Sr", "2i", 0.3723, 0.8016, 0.4228], ["P", "2i", 0.1327, 0.1309, 0.6383], ["P", "2i", 0.3757, 0.518, 0.8161], ["Te", "2i", 0.344, 0.8959, 0.9576], ["O", "2i", 0.0554, 0.6906, 0.356], ["O", "2i", 0.0667, 0.9406, 0.6711], ["O", "2i", 0.1871, 0.54, 0.9447], ["O", "2i", 0.2816, 0.149, 0.4785], ["O", "2i", 0.2793, 0.1216, 0.7678], ["O", "2i", 0.3243, 0.5267, 0.6496], ["O", "2i", 0.3692, 0.0807, 0.1028], ["O", "2i", 0.4502, 0.6754, 0.15], ["O", "2i", 0.4842, 0.686, 0.8078]], "relaxed_in": "r²SCAN", "before_relaxation": {"source": "a guess, made by putting other elements into another crystal's structure, and relaxing or resizing it with learned potentials", "space_group": "P-1", "cell": {"a": 6.729, "b": 7.279, "c": 8.647, "alpha": 77.57, "beta": 78.85, "gamma": 73.58}, "sites": [["Sr", "2i", 0.0976, 0.3777, 0.2417], ["Sr", "2i", 0.3664, 0.803, 0.4226], ["P", "2i", 0.1381, 0.1284, 0.6367], ["P", "2i", 0.379, 0.5142, 0.815], ["Te", "2i", 0.3496, 0.8922, 0.9545], ["O", "2i", 0.0487, 0.6961, 0.3518], ["O", "2i", 0.0722, 0.9374, 0.6691], ["O", "2i", 0.1913, 0.5322, 0.9434], ["O", "2i", 0.2804, 0.1512, 0.4746], ["O", "2i", 0.2911, 0.1163, 0.7614], ["O", "2i", 0.3265, 0.5259, 0.6491], ["O", "2i", 0.366, 0.0812, 0.1024], ["O", "2i", 0.4475, 0.6765, 0.1522], ["O", "2i", 0.4893, 0.6815, 0.8084]]}}, "values": {"formation_energy_eV_per_atom": -2.603, "energy_above_hull_meV_per_atom": 0, "cohesive_energy_eV_per_atom": 5.33, "band_gap_eV": 4.11, "gap_is_direct": false, "least_direct_gap_eV": 4.14, "density_g_per_cm3": 4.35, "volume_Å3_per_atom": 13.86, "magnetic_order": "none", "formation_energy_with_spin_orbit_eV_per_atom": -2.598, "band_gap_with_spin_orbit_eV": 4.07, "least_direct_gap_with_spin_orbit_eV": 4.1, "dimensions_of_bonding": 3, "is_polar": false, "nearest_neighbours_Å": {"P–O": 1.51, "Te–O": 1.94, "Sr–O": 2.53}, "neighbours": {"Sr1": "8 O at 2.58 to 2.76 Å [1 more O at 3.38 Å]", "Sr2": "10 O at 2.53 to 3.14 Å [1 more O at 3.42 Å]", "P1 and P2": "4 O at 1.51 to 1.60 Å", "Te": "5 O at 1.94 to 2.12 Å", "O1 and O3": "1 P at 1.51 to 1.52 Å and 2 Sr at 2.58 to 2.68 Å", "O2": "1 P at 1.53 Å and 3 Sr (1 at 2.76, 1 at 2.79 and 1 at 3.14 Å)", "O4 and O6": "1 P at 1.52 to 1.54 Å and 3 Sr at 2.53 to 2.76 Å", "O5, O8 and O9": "1 P at 1.55 to 1.60 Å, 1 Te at 2.07 to 2.12 Å (P–O–Te 119 to 141°) and 1 Sr at 2.61 to 2.71 Å", "O7": "2 Te at 1.94 and 2.08 Å (105° apart) and 2 Sr at 2.70 and 3.06 Å"}, "shortest_distances_of_other_pairs_Å": {"Sr–P": 3.17}, "lowest_mixture_of_other_formulas": [{"formula": "Sr2P2O7", "space_group": "Pnma", "share_of_atoms": 0.786, "formation_energy_eV_per_atom": -3.023, "structure_is_from": "the Materials Project"}, {"formula": "TeO2", "space_group": "P4_32_12", "share_of_atoms": 0.214, "formation_energy_eV_per_atom": -1.056, "structure_is_from": "the Materials Project"}], "energy_above_that_mixture_meV_per_atom": -1}, "notes_on_the_results": {"notes": ["Through its 8 O, Sr1 shares a face with 1 Sr, edges with 2 Sr, 1 P and 1 Te, and corners with 3 Sr, 5 P and 1 Te. Through its 10 O, Sr2 shares a face with 1 Sr, edges with 4 Sr, 4 P and 2 Te, and corners with 3 Sr and 1 P. Through its 4 O, P1 shares edges with 3 Sr, and corners with 3 Sr and 1 Te. Through its 4 O, P2 shares edges with 2 Sr, and corners with 3 Sr and 2 Te. Through its 5 O, Te shares edges with 3 Sr and 1 Te, and corners with 1 Sr and 3 P.", "The formation energy is relative to fcc Sr (ferromagnetic in r²SCAN, unlike the real metal; the moments lower that metal by about 8 meV per Sr atom), black P (measured enthalpies usually start from red P or else from white P, which lies higher), trigonal Te and O₂ molecules.", "The relaxed crystal is itself among the listed phases, one built by analogy with a form of Ba₂P₂TeO₉.", "No moments survive from a start with parallel spins.", "The band gap is indirect, from the zone-boundary point k = (0.5, 0.5, 0.5) to the zone-boundary point k = (0.5, 0.5, 0). The least direct gap lies at the zone-boundary point k = (0.5, 0.5, 0.5). Here k is in the reciprocal axes of the conventional cell."]}, "run_times": {"relaxation_and_ground_state": ["The learned potential PET-MAD, first guess at the structure, which DFT may not use (28 atoms): 20 s on 4 vCPUs (Intel Xeon).", "r²SCAN single point, 2 runs (28 atoms): 13 s (32 k-points, spin-polarised) and 24 s (100 k-points) on 16 vCPUs (AMD EPYC).", "r²SCAN single point (28 atoms, 18 k-points): 18 s on 4 vCPUs (AMD EPYC).", "r²SCAN relaxation (28 atoms, 32 k-points, 8 steps): 19 s on 16 vCPUs (AMD EPYC).", "r²SCAN single point with band energies, 3 runs (28 atoms, 32 k-points): from 12 s (bands at 45 k-points) to 22 s (bands at 118 k-points) on 16 vCPUs (AMD EPYC), summing to 46 s.", "r²SCAN+SOC single point with band energies (28 atoms, 18 k-points, bands at 14 k-points): 24 s on 16 vCPUs (AMD EPYC).", "Together these used 36 vCPU-minutes."]}}